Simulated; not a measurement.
{"subject": "A step of wet etching: the Si–Ge bond of SiF₃–Ge(SiH₃)₃, attacked in water by F⁻, with 3 further water molecules", "context": "The cluster is a free molecule that stands for one site of SiGe, with no lattice to hold it. The etchant is met in ammonium fluoride and buffered HF. Clusters and etchants are crossed systematically, so this needn't be a workable etch, and one step's rate isn't a film's etch rate.", "cluster_smiles": "F[Si:1](F)(F)[Ge:2]([SiH3])([SiH3])[SiH3]", "etchant_smiles": "[F-:3]", "numbered_atoms": "1 is the centre, 2 leaves it, and 3 or an atom like it attacks. Protons on N, O, S and halogens are free to move, so the names are of the starting forms.", "total_charge": -1, "method": {"search": "A learned potential (OrbMol-v2), with a correction for the solvent that we fitted to DFT, searched at random for the complexes, intermediates and saddles, with protons passing directly or by way of the other molecules. It kept only paths on which the named etchant breaks the named bond, though a water may bind the centre too, and which leave the cluster's other bonds whole. So an attack by another of the molecules, on another bond or on a capping group may be faster. Most of that search ran on a quicker network that we taught to copy the potential, which then refined the lowest. All structures are closed shells, so no path by way of radicals, or of the solid's own electrons and holes, was searched.", "structures_and_vibrations": "B3LYP-D4 in PySCF, in a C-PCM continuum of water with SMD's radii (but at least 2 Å for metals), then converged the lowest candidates, followed each saddle downhill to both its ends by relaxations in short steps, and gave the vibrations, by differences of its forces. Its basis is def2-SVP on H to F, and def2-TZVP on heavier atoms without the main groups' f functions, with diffuse functions on N, chalcogens and halogens. Every structure, vibration and energy here is from DFT or beyond. ", "energies": "Final energies are single points by PySCF, in the def2-TZVPD basis with density fitting, in SMD's continuum of water at 25 °C, with SMD18's radii for Br and I and at least 2 Å for each metal. Elements past Kr have def2's scalar-relativistic core potentials, and there is no other relativity, no spin–orbit coupling and no counterpoise correction. The second continuum is C-PCM, with 1.2 times the van der Waals radii (1.32 Å for H, and at least 2.4 Å for metals) and no surface tensions. The values in a vacuum are on the same structures. There most ions with two or more negative charges don't bind their last electrons, which only the basis holds in. CCSD(T) is a composite estimate of its basis limit in a vacuum, with ωB97M-V's solvation energy added: Hartree–Fock in quadruple zeta, MP2's correlation extrapolated from triple and quadruple zeta (both by PySCF), and Psi4's DLPNO-CCSD(T) less its local MP2 in triple zeta, with its normal cut-offs, but for a tight one on pairs and looser ones on triples. The bases are jun-cc-pV(n+d)Z for H, B to F and Al to Cl, cc-pwCVnZ for the d block, and aug-cc-pwCVnZ less its highest diffuse shell for the heavier p block, with core potentials from Cu on. The d block's outer cores and the heavier p block's d shells are correlated, and other cores are frozen. On 14 small reactions of ours, the local approximation was 0.014 eV (0.6% of their mean size) from canonical CCSD(T) on average, and at most 0.04 eV (3%), and bound every complex a little too weakly.", "charges_and_bond_orders": "Charges, Wiberg's bond orders (both in intrinsic atomic orbitals) and frontier levels are ωB97M-V's in SMD. Atoms are numbered by their lines in that point's own structure, and angles are in degrees.", "free_energies": "A free energy adds to each method's energy the zero-point and thermal terms of a rigid rotor and harmonic oscillator, with Grimme's free-rotor entropy for soft modes, at 1 mol/L. Each state is the lowest arrangement that was found for it, with no symmetry number or entropy of conformers, so values are for one bond. Changes of conformer and of hydrogen bonds, the moves of protons away from an intermediate's centre or within the reactants' and products' complexes, and a metal's uptake of water are all taken to be fast.", "barriers_and_rates": "The barrier is the largest rise in free energy along the path, from the separate reactants, their complex, or any intermediate that is reached before that rise's top. B3LYP-D4, with estimated thermal terms, judges which minima off the path are so reached. But where such a minimum seemed deep enough to raise the barrier, and its way in lay within about 30 kJ/mol of that top, ωB97M-V at 25 °C settles it for all methods. Every method's barrier is along the path that is lowest by ωB97M-V, which needn't be its own lowest. Rates are Eyring's, with no tunnelling or recrossing. The continuum is that of pure water at 25 °C at every temperature, which is a rough stand-in for a hot or concentrated bath, and its own entropy is counted in the energy. Bringing molecules together costs a gas's entropy here, so a barrier from the separate reactants probably grows too fast with temperature, by roughly 15 kJ/mol in 100 K, and these rates give no reliable activation energy."}, "known_errors": "These calculations missed their check against measurements, in every method. On 31 measured rates of molecules in water, ωB97M-V's barriers are 13 kJ/mol (17%) off on average, which is over a hundredfold in rate. It orders 49 of 53 clearly different pairs of molecules' rates rightly, but its differences are about as far off as the measured ones are large. Against 19 etch rates of Si, Ge and their compounds, each taken as one site's barrier, it's 27 kJ/mol (30%) off, and orders only 16 of 21 clear pairs rightly, so it doesn't predict selectivities. Its 22 activation energies are 30 kJ/mol (51%) too low on average. No molecule tested an oxidation, fluoride's attack on Si, or any bond of Si or Ge but Si–O, and nothing tested HfO₂, ZrO₂, a low-k film or any III–V compound but AlN. For bonds of Ge, ωB97M-V rightly makes SiGe slower than Si in TMAH, but with a barrier 40 kJ/mol (46%) too high. That of Ge in H₂O₂ is 57 (83%) too high, which wrongly makes it slower than Si there, though it really etches far faster. In our own tests, three new searches in place of the one, with an earlier and less thorough way of following them up, moved 102 barriers by 4 kJ/mol (6%) on average, 13 of them by over 10, and by at most 26. Converging and vibrating the structures again in a triple-zeta basis on every atom moved 21 smaller cases' barriers by 1.2 kJ/mol (1.4%) on average, and by at most 4. The forces leave out the grid's response. Adding it, on a finer grid, moved 34 structures' free energies by 0.3 kJ/mol on average (0.4% of a typical barrier), and by at most 3.", "separate_reactants": {"about": "The zero of every level is the cluster alone at 1 mol/L, and the etchant together with its waters at 1 mol/L, each in the continuum.", "cluster": {"centre": "Si2", "centre's_charge": 1.73, "centre's_neighbours": [{"atoms": "Si2–Ge5", "group": "Ge(Si)(Si)(Si), which leaves", "length_ang": 2.363, "bond_order": 0.93, "charge": -0.39}, {"atoms": "Si2–F1", "group": "F", "length_ang": 1.606, "bond_order": 0.65, "charge": -0.57, "hydrogen_bonds_accepted": 0, "angle_from_the_leaving_atom": 114}, {"atoms": "Si2–F3", "group": "F", "length_ang": 1.607, "bond_order": 0.65, "charge": -0.57, "hydrogen_bonds_accepted": 0, "angle_from_the_leaving_atom": 114}, {"atoms": "Si2–F4", "group": "F", "length_ang": 1.606, "bond_order": 0.65, "charge": -0.57, "hydrogen_bonds_accepted": 0, "angle_from_the_leaving_atom": 114}], "highest_filled_eV": -9.93, "lowest_empty_eV": 0.764}, "etchant_with_its_waters": {"molecules": "F⁻ + 3 H₂O", "highest_filled_eV": -11.043, "imaginary_modes_counted_as_real_per_cm": ["44i"]}}, "mechanism": "associative: the centre takes a new group, and the bond breaks afterwards", "lowest_path_found": [{"point": "held point 1", "what": "No lower saddle was found for this part, in which Si2–F9 forms. In its place this is the structure relaxed with Si2–F9 held apart, from which DFT falls to the bonded side when it's let go.", "force_left_on_that_bond_eV_per_ang": 0.11, "free_energy_at_25_C_kJ_per_mol": {"ωB97M-V": 26.3, "PBE0-D3(BJ)": 33.6, "r²SCAN-D4": 26.6, "LC-ωPBE-D3(BJ)": 31.3, "ωB97M-V in C-PCM": 36.2}, "energy_without_thermal_terms_by_ωB97M-V_kJ_per_mol": -38.8, "centre": "Si2", "centre's_charge": 1.73, "centre's_neighbours": [{"atoms": "Si2–Ge5", "group": "Ge(Si)(Si)(Si), which leaves", "length_ang": 2.363, "bond_order": 0.93, "charge": -0.35}, {"atoms": "Si2–F1", "group": "F", "length_ang": 1.613, "bond_order": 0.63, "charge": -0.58, "hydrogen_bonds_accepted": 0, "angle_from_the_leaving_atom": 112}, {"atoms": "Si2–F3", "group": "F", "length_ang": 1.607, "bond_order": 0.65, "charge": -0.57, "hydrogen_bonds_accepted": 0, "angle_from_the_leaving_atom": 116}, {"atoms": "Si2–F4", "group": "F", "length_ang": 1.606, "bond_order": 0.65, "charge": -0.57, "hydrogen_bonds_accepted": 0, "angle_from_the_leaving_atom": 116}, {"atoms": "Si2–F9", "group": "F", "length_ang": 3.276, "bond_order": 0, "charge": -0.66, "hydrogen_bonds_accepted": 3, "angle_from_the_leaving_atom": 64}]}, {"point": "intermediate 1", "what": "an adduct", "molecules": "GeSi₄H₉F₄⁻ + 3 H₂O", "free_energy_at_25_C_kJ_per_mol": {"ωB97M-V": -26.5, "PBE0-D3(BJ)": -20.4, "r²SCAN-D4": -26.8, "LC-ωPBE-D3(BJ)": -19.7, "ωB97M-V in C-PCM": -26.9}, "energy_without_thermal_terms_by_ωB97M-V_kJ_per_mol": -100.4, "centre": "Si2", "centre's_charge": 1.75, "centre's_neighbours": [{"atoms": "Si2–Ge5", "group": "Ge(Si)(Si)(Si), which leaves", "length_ang": 2.393, "bond_order": 0.85, "charge": -0.39}, {"atoms": "Si2–F1", "group": "F", "length_ang": 1.653, "bond_order": 0.58, "charge": -0.58, "hydrogen_bonds_accepted": 1, "angle_from_the_leaving_atom": 125}, {"atoms": "Si2–F3", "group": "F", "length_ang": 1.732, "bond_order": 0.47, "charge": -0.62, "hydrogen_bonds_accepted": 1, "angle_from_the_leaving_atom": 92}, {"atoms": "Si2–F4", "group": "F", "length_ang": 1.642, "bond_order": 0.6, "charge": -0.6, "hydrogen_bonds_accepted": 0, "angle_from_the_leaving_atom": 123}, {"atoms": "Si2–F9", "group": "F", "length_ang": 1.702, "bond_order": 0.51, "charge": -0.65, "hydrogen_bonds_accepted": 0, "angle_from_the_leaving_atom": 90}]}, {"point": "saddle 1", "what": "Between the two ends of its descents, Si2–O11 forms.", "unstable_mode_per_cm": "57i", "that_mode_mostly_changes": ["Si2–O11"], "free_energy_at_25_C_kJ_per_mol": {"ωB97M-V": -11.0, "PBE0-D3(BJ)": 1.0, "r²SCAN-D4": -11.1, "LC-ωPBE-D3(BJ)": 0.9, "ωB97M-V in C-PCM": -16.3}, "energy_without_thermal_terms_by_ωB97M-V_kJ_per_mol": -84.7, "centre": "Si2", "centre's_charge": 1.75, "centre's_neighbours": [{"atoms": "Si2–Ge5", "group": "Ge(Si)(Si)(Si), which leaves", "length_ang": 2.415, "bond_order": 0.82, "charge": -0.37}, {"atoms": "Si2–F1", "group": "F", "length_ang": 1.729, "bond_order": 0.48, "charge": -0.61, "hydrogen_bonds_accepted": 1, "angle_from_the_leaving_atom": 89}, {"atoms": "Si2–F3", "group": "F", "length_ang": 1.651, "bond_order": 0.57, "charge": -0.61, "hydrogen_bonds_accepted": 0, "angle_from_the_leaving_atom": 106}, {"atoms": "Si2–F4", "group": "F", "length_ang": 1.696, "bond_order": 0.51, "charge": -0.64, "hydrogen_bonds_accepted": 0, "angle_from_the_leaving_atom": 90}, {"atoms": "Si2–F9", "group": "F", "length_ang": 1.656, "bond_order": 0.58, "charge": -0.61, "hydrogen_bonds_accepted": 0, "angle_from_the_leaving_atom": 153}, {"atoms": "Si2–O11", "group": "OH₂", "length_ang": 2.748, "bond_order": 0.09, "charge": -0.79, "hydrogen_bonds_accepted": 0, "angle_from_the_leaving_atom": 80}]}, {"point": "intermediate 2", "what": "an adduct", "molecules": "GeSi₄H₁₁OF₄⁻ + 2 H₂O", "free_energy_at_25_C_kJ_per_mol": {"ωB97M-V": -20.9, "PBE0-D3(BJ)": -11.5, "r²SCAN-D4": -24.5, "LC-ωPBE-D3(BJ)": -10.8, "ωB97M-V in C-PCM": -22.1}, "energy_without_thermal_terms_by_ωB97M-V_kJ_per_mol": -105.5, "centre": "Si2", "centre's_charge": 1.79, "centre's_neighbours": [{"atoms": "Si2–Ge5", "group": "Ge(Si)(Si)(Si), which leaves", "length_ang": 2.484, "bond_order": 0.7, "charge": -0.4}, {"atoms": "Si2–F1", "group": "F", "length_ang": 1.701, "bond_order": 0.5, "charge": -0.64, "hydrogen_bonds_accepted": 0, "angle_from_the_leaving_atom": 89}, {"atoms": "Si2–F3", "group": "F", "length_ang": 1.717, "bond_order": 0.48, "charge": -0.61, "hydrogen_bonds_accepted": 1, "angle_from_the_leaving_atom": 91}, {"atoms": "Si2–F4", "group": "F", "length_ang": 1.689, "bond_order": 0.52, "charge": -0.63, "hydrogen_bonds_accepted": 0, "angle_from_the_leaving_atom": 91}, {"atoms": "Si2–F9", "group": "F", "length_ang": 1.687, "bond_order": 0.53, "charge": -0.64, "hydrogen_bonds_accepted": 0, "angle_from_the_leaving_atom": 177}, {"atoms": "Si2–O12", "group": "OH₂", "length_ang": 1.956, "bond_order": 0.36, "charge": -0.7, "hydrogen_bonds_accepted": 0, "angle_from_the_leaving_atom": 91}]}, {"point": "saddle 2", "what": "Between the two ends of its descents, Si2–Ge5 breaks.", "unstable_mode_per_cm": "37i", "that_mode_mostly_changes": ["Si2–Ge5"], "free_energy_at_25_C_kJ_per_mol": {"ωB97M-V": -9.1, "PBE0-D3(BJ)": 0.4, "r²SCAN-D4": -15.1, "LC-ωPBE-D3(BJ)": 20.6, "ωB97M-V in C-PCM": -7.9}, "energy_without_thermal_terms_by_ωB97M-V_kJ_per_mol": -83.4, "centre": "Si2", "centre's_charge": 2.06, "centre's_neighbours": [{"atoms": "Si2–Ge5", "group": "Ge(Si)(Si)(Si), which leaves", "length_ang": 3.724, "bond_order": 0.05, "charge": -0.58}, {"atoms": "Si2–F1", "group": "F", "length_ang": 1.639, "bond_order": 0.6, "charge": -0.6, "hydrogen_bonds_accepted": 0, "angle_from_the_leaving_atom": 74}, {"atoms": "Si2–F3", "group": "F", "length_ang": 1.622, "bond_order": 0.6, "charge": -0.6, "hydrogen_bonds_accepted": 0, "angle_from_the_leaving_atom": 178}, {"atoms": "Si2–F4", "group": "F", "length_ang": 1.662, "bond_order": 0.55, "charge": -0.63, "hydrogen_bonds_accepted": 0, "angle_from_the_leaving_atom": 84}, {"atoms": "Si2–F9", "group": "F", "length_ang": 1.662, "bond_order": 0.55, "charge": -0.63, "hydrogen_bonds_accepted": 0, "angle_from_the_leaving_atom": 84}, {"atoms": "Si2–O12", "group": "OH₂", "length_ang": 1.744, "bond_order": 0.54, "charge": -0.72, "hydrogen_bonds_accepted": 0, "angle_from_the_leaving_atom": 70}], "other_imaginary_modes_counted_as_real_per_cm": ["3i"]}, {"point": "intermediate 3", "what": "an intermediate with the bond broken and a new group on the centre", "molecules": "SiH₂OF₄ + GeSi₃H₉⁻ + 2 H₂O", "free_energy_at_25_C_kJ_per_mol": {"ωB97M-V": -18.9, "PBE0-D3(BJ)": -15.9, "r²SCAN-D4": -30.4, "LC-ωPBE-D3(BJ)": 6.0, "ωB97M-V in C-PCM": -21.8}, "energy_without_thermal_terms_by_ωB97M-V_kJ_per_mol": -89.2, "centre": "Si2", "centre's_charge": 2.08, "centre's_neighbours": [{"atoms": "Si2–Ge5", "group": "Ge(Si)(Si)(Si), which leaves", "length_ang": 5.31, "bond_order": 0, "charge": -0.6}, {"atoms": "Si2–F1", "group": "F", "length_ang": 1.627, "bond_order": 0.61, "charge": -0.6, "hydrogen_bonds_accepted": 0, "angle_from_the_leaving_atom": 87}, {"atoms": "Si2–F3", "group": "F", "length_ang": 1.627, "bond_order": 0.61, "charge": -0.6, "hydrogen_bonds_accepted": 0, "angle_from_the_leaving_atom": 155}, {"atoms": "Si2–F4", "group": "F", "length_ang": 1.671, "bond_order": 0.54, "charge": -0.64, "hydrogen_bonds_accepted": 0, "angle_from_the_leaving_atom": 98}, {"atoms": "Si2–F9", "group": "F", "length_ang": 1.671, "bond_order": 0.54, "charge": -0.64, "hydrogen_bonds_accepted": 0, "angle_from_the_leaving_atom": 78}, {"atoms": "Si2–O12", "group": "OH₂", "length_ang": 1.709, "bond_order": 0.58, "charge": -0.74, "hydrogen_bonds_accepted": 0, "angle_from_the_leaving_atom": 37}]}, {"point": "saddle 3", "what": "Between the two ends of its descents, H24 moves from O11 to O10.", "unstable_mode_per_cm": "364i", "that_mode_mostly_changes": ["O11–H24", "O10–H24"], "free_energy_at_25_C_kJ_per_mol": {"ωB97M-V": -17.9, "PBE0-D3(BJ)": -17.0, "r²SCAN-D4": -32.7, "LC-ωPBE-D3(BJ)": 4.1, "ωB97M-V in C-PCM": -19.6}, "energy_without_thermal_terms_by_ωB97M-V_kJ_per_mol": -82.9, "note": "By ωB97M-V, with the thermal terms, it lies under a neighbouring minimum, and so is no barrier from that side.", "centre": "Si2", "centre's_charge": 2.07, "centre's_neighbours": [{"atoms": "Si2–Ge5", "group": "Ge(Si)(Si)(Si), which leaves", "length_ang": 5.27, "bond_order": 0, "charge": -0.59}, {"atoms": "Si2–F1", "group": "F", "length_ang": 1.68, "bond_order": 0.53, "charge": -0.65, "hydrogen_bonds_accepted": 0, "angle_from_the_leaving_atom": 80}, {"atoms": "Si2–F3", "group": "F", "length_ang": 1.633, "bond_order": 0.6, "charge": -0.6, "hydrogen_bonds_accepted": 0, "angle_from_the_leaving_atom": 155}, {"atoms": "Si2–F4", "group": "F", "length_ang": 1.633, "bond_order": 0.6, "charge": -0.6, "hydrogen_bonds_accepted": 0, "angle_from_the_leaving_atom": 87}, {"atoms": "Si2–F9", "group": "F", "length_ang": 1.682, "bond_order": 0.53, "charge": -0.65, "hydrogen_bonds_accepted": 0, "angle_from_the_leaving_atom": 99}, {"atoms": "Si2–O11", "group": "OH", "length_ang": 1.683, "bond_order": 0.63, "charge": -0.8, "hydrogen_bonds_accepted": 1, "angle_from_the_leaving_atom": 37}], "other_changing_bonds": [{"atoms": "O10–H24", "length_ang": 1.175, "bond_order": 0.45}, {"atoms": "O11–H24", "length_ang": 1.237, "bond_order": 0.38}]}, {"point": "intermediate 4", "what": "an intermediate with the bond broken and a new group on the centre", "molecules": "SiHOF₄⁻ + GeSi₃H₉⁻ + H₃O⁺ + H₂O", "free_energy_at_25_C_kJ_per_mol": {"ωB97M-V": -15.0, "PBE0-D3(BJ)": -12.6, "r²SCAN-D4": -28.2, "LC-ωPBE-D3(BJ)": 9.1, "ωB97M-V in C-PCM": -14.9}, "energy_without_thermal_terms_by_ωB97M-V_kJ_per_mol": -94.5, "centre": "Si2", "centre's_charge": 2.06, "centre's_neighbours": [{"atoms": "Si2–Ge5", "group": "Ge(Si)(Si)(Si), which leaves", "length_ang": 4.99, "bond_order": 0, "charge": -0.59}, {"atoms": "Si2–F1", "group": "F", "length_ang": 1.699, "bond_order": 0.5, "charge": -0.62, "hydrogen_bonds_accepted": 1, "angle_from_the_leaving_atom": 78}, {"atoms": "Si2–F3", "group": "F", "length_ang": 1.686, "bond_order": 0.53, "charge": -0.64, "hydrogen_bonds_accepted": 0, "angle_from_the_leaving_atom": 102}, {"atoms": "Si2–F4", "group": "F", "length_ang": 1.632, "bond_order": 0.6, "charge": -0.6, "hydrogen_bonds_accepted": 0, "angle_from_the_leaving_atom": 166}, {"atoms": "Si2–F9", "group": "F", "length_ang": 1.63, "bond_order": 0.6, "charge": -0.6, "hydrogen_bonds_accepted": 0, "angle_from_the_leaving_atom": 70}, {"atoms": "Si2–O12", "group": "OH", "length_ang": 1.675, "bond_order": 0.67, "charge": -0.86, "hydrogen_bonds_accepted": 1, "angle_from_the_leaving_atom": 54}]}, {"point": "saddle 4", "what": "Between the two ends of its descents, H22 moves from O10 to Ge5.", "unstable_mode_per_cm": "1188i", "that_mode_mostly_changes": ["O10–H22", "Ge5–H22"], "free_energy_at_25_C_kJ_per_mol": {"ωB97M-V": -14.3, "PBE0-D3(BJ)": -13.3, "r²SCAN-D4": -33.9, "LC-ωPBE-D3(BJ)": 4.1, "ωB97M-V in C-PCM": -21.1}, "energy_without_thermal_terms_by_ωB97M-V_kJ_per_mol": -81.3, "centre": "Si2", "centre's_charge": 2.05, "centre's_neighbours": [{"atoms": "Si2–Ge5", "group": "Ge(Si)(Si)(Si), which leaves", "length_ang": 4.807, "bond_order": 0, "charge": -0.46}, {"atoms": "Si2–F1", "group": "F", "length_ang": 1.633, "bond_order": 0.6, "charge": -0.6, "hydrogen_bonds_accepted": 0, "angle_from_the_leaving_atom": 62}, {"atoms": "Si2–F3", "group": "F", "length_ang": 1.688, "bond_order": 0.53, "charge": -0.65, "hydrogen_bonds_accepted": 0, "angle_from_the_leaving_atom": 92}, {"atoms": "Si2–F4", "group": "F", "length_ang": 1.702, "bond_order": 0.5, "charge": -0.62, "hydrogen_bonds_accepted": 1, "angle_from_the_leaving_atom": 88}, {"atoms": "Si2–F9", "group": "F", "length_ang": 1.633, "bond_order": 0.6, "charge": -0.6, "hydrogen_bonds_accepted": 0, "angle_from_the_leaving_atom": 177}, {"atoms": "Si2–O11", "group": "OH", "length_ang": 1.669, "bond_order": 0.69, "charge": -0.88, "hydrogen_bonds_accepted": 1, "angle_from_the_leaving_atom": 59}], "other_changing_bonds": [{"atoms": "Ge5–H22", "length_ang": 1.869, "bond_order": 0.51}, {"atoms": "O10–H22", "length_ang": 1.238, "bond_order": 0.4}]}, {"point": "the products' complex", "molecules": "SiHOF₄⁻ + GeSi₃H₁₀ + 2 H₂O", "free_energy_at_25_C_kJ_per_mol": {"ωB97M-V": -108.1, "PBE0-D3(BJ)": -87.4, "r²SCAN-D4": -106.5, "LC-ωPBE-D3(BJ)": -94.7, "ωB97M-V in C-PCM": -110.0}, "energy_without_thermal_terms_by_ωB97M-V_kJ_per_mol": -178.9, "centre": "Si2", "centre's_charge": 2.03, "centre's_neighbours": [{"atoms": "Si2–Ge5", "group": "GeH(Si)(Si)(Si), which leaves", "length_ang": 4.318, "bond_order": 0, "charge": -0.12}, {"atoms": "Si2–F1", "group": "F", "length_ang": 1.689, "bond_order": 0.52, "charge": -0.65, "hydrogen_bonds_accepted": 0}, {"atoms": "Si2–F3", "group": "F", "length_ang": 1.641, "bond_order": 0.59, "charge": -0.61, "hydrogen_bonds_accepted": 0}, {"atoms": "Si2–F4", "group": "F", "length_ang": 1.726, "bond_order": 0.48, "charge": -0.62, "hydrogen_bonds_accepted": 1}, {"atoms": "Si2–F9", "group": "F", "length_ang": 1.64, "bond_order": 0.58, "charge": -0.6, "hydrogen_bonds_accepted": 0}, {"atoms": "Si2–O12", "group": "OH", "length_ang": 1.644, "bond_order": 0.75, "charge": -0.94, "hydrogen_bonds_accepted": 0}], "imaginary_modes_counted_as_real_per_cm": ["12i"]}], "barrier": {"at_25_C_kJ_per_mol": {"ωB97M-V": 26.3, "PBE0-D3(BJ)": 33.6, "r²SCAN-D4": 26.6, "LC-ωPBE-D3(BJ)": 40.4, "ωB97M-V in C-PCM": 36.2}, "range_over_the_methods_kJ_per_mol": 14.1, "that_range_as_percent_of_ωB97M-V's_barrier": 54, "by_ωB97M-V_it_runs": "from the separate reactants to held point 1", "its_parts_by_ωB97M-V_kJ_per_mol": {"energy_in_a_vacuum": -68.1, "the_continuum": 29.4, "zero_point_energy": 7.7, "thermal_enthalpy": -0.3, "minus_T_times_entropy": 57.7}, "the_same_rise_by_the_structures'_B3LYP-D4_kJ_per_mol": 36.6}, "rates": [{"celsius": 25, "barrier_by_ωB97M-V_kJ_per_mol": 26.3, "log10_of_the_rate_per_second_with_1_mol_per_L_of_etchant": {"ωB97M-V": 8.2, "PBE0-D3(BJ)": 6.9, "r²SCAN-D4": 8.1, "LC-ωPBE-D3(BJ)": 5.7, "ωB97M-V in C-PCM": 6.5}, "log10_of_the_dilute_rate_constant_from_the_separate_reactants_by_ωB97M-V_L_per_mol_s": 8.2}, {"celsius": 80, "barrier_by_ωB97M-V_kJ_per_mol": 36.7, "log10_of_the_rate_per_second_with_1_mol_per_L_of_etchant": {"ωB97M-V": 7.4, "PBE0-D3(BJ)": 6.3, "r²SCAN-D4": 7.4, "LC-ωPBE-D3(BJ)": 6.7, "ωB97M-V in C-PCM": 6.0}}], "no_reactants'_complex": "By ωB97M-V at 25 °C, the lowest that was found lies above both the separate reactants and a saddle or held point that leads on from it, so it's left out, and the path starts from the separate reactants.", "another_path": {"mechanism": "associative: the centre takes a new group, and the bond breaks afterwards", "points": ["held point 1", "intermediate 1", "saddle 1", "intermediate 2", {"point": "saddle 5", "what": "Between the two ends of its descents, Si2–Ge5 breaks and H25 moves from O11 to O10.", "unstable_mode_per_cm": "67i", "that_mode_mostly_changes": ["O10–H25", "O11–H25"], "free_energy_at_25_C_kJ_per_mol": {"ωB97M-V": -3.9, "PBE0-D3(BJ)": 3.1, "r²SCAN-D4": -14.3, "LC-ωPBE-D3(BJ)": 22.2, "ωB97M-V in C-PCM": -5.1}, "energy_without_thermal_terms_by_ωB97M-V_kJ_per_mol": -75.8, "centre": "Si2", "centre's_charge": 2.05, "centre's_neighbours": [{"atoms": "Si2–Ge5", "group": "Ge(Si)(Si)(Si), which leaves", "length_ang": 3.57, "bond_order": 0.08, "charge": -0.6}, {"atoms": "Si2–F1", "group": "F", "length_ang": 1.651, "bond_order": 0.56, "charge": -0.62, "hydrogen_bonds_accepted": 0, "angle_from_the_leaving_atom": 85}, {"atoms": "Si2–F3", "group": "F", "length_ang": 1.622, "bond_order": 0.6, "charge": -0.6, "hydrogen_bonds_accepted": 0, "angle_from_the_leaving_atom": 175}, {"atoms": "Si2–F4", "group": "F", "length_ang": 1.655, "bond_order": 0.56, "charge": -0.62, "hydrogen_bonds_accepted": 0, "angle_from_the_leaving_atom": 76}, {"atoms": "Si2–F9", "group": "F", "length_ang": 1.647, "bond_order": 0.59, "charge": -0.61, "hydrogen_bonds_accepted": 0, "angle_from_the_leaving_atom": 79}, {"atoms": "Si2–O11", "group": "OH₂", "length_ang": 1.767, "bond_order": 0.52, "charge": -0.73, "hydrogen_bonds_accepted": 0, "angle_from_the_leaving_atom": 77}], "other_changing_bonds": [{"atoms": "O10–H25", "length_ang": 1.314, "bond_order": 0.33}, {"atoms": "O11–H25", "length_ang": 1.119, "bond_order": 0.5}], "other_imaginary_modes_counted_as_real_per_cm": ["10i"]}, "intermediate 4", "saddle 4", "the products' complex"], "barrier_at_25_C_kJ_per_mol": {"ωB97M-V": 26.3, "PBE0-D3(BJ)": 33.6, "r²SCAN-D4": 26.6, "LC-ωPBE-D3(BJ)": 41.9, "ωB97M-V in C-PCM": 36.2}}, "other_minima": [{"point": "intermediate 5", "what": "an adduct", "molecules": "GeSi₄H₁₀OF₃⁻ + HF + 2 H₂O", "free_energy_at_25_C_kJ_per_mol": {"ωB97M-V": -8.0, "PBE0-D3(BJ)": -6.2, "r²SCAN-D4": -11.9, "LC-ωPBE-D3(BJ)": -5.0, "ωB97M-V in C-PCM": -16.5}, "energy_without_thermal_terms_by_ωB97M-V_kJ_per_mol": -80.7, "centre": "Si2", "centre's_charge": 1.72, "centre's_neighbours": [{"atoms": "Si2–Ge5", "group": "Ge(Si)(Si)(Si), which leaves", "length_ang": 2.396, "bond_order": 0.83, "charge": -0.39}, {"atoms": "Si2–F1", "group": "F", "length_ang": 1.75, "bond_order": 0.45, "charge": -0.63, "hydrogen_bonds_accepted": 1, "angle_from_the_leaving_atom": 90}, {"atoms": "Si2–F3", "group": "F", "length_ang": 1.647, "bond_order": 0.59, "charge": -0.6, "hydrogen_bonds_accepted": 0, "angle_from_the_leaving_atom": 122}, {"atoms": "Si2–F4", "group": "F", "length_ang": 1.708, "bond_order": 0.49, "charge": -0.65, "hydrogen_bonds_accepted": 0, "angle_from_the_leaving_atom": 91}, {"atoms": "Si2–O12", "group": "OH", "length_ang": 1.678, "bond_order": 0.69, "charge": -0.85, "hydrogen_bonds_accepted": 1, "angle_from_the_leaving_atom": 123}]}], "ways_into_side_wells": [{"from": "intermediate 2", "to": "intermediate 5", "point": "saddle 6", "what": "Between the two ends of its descents, Si2–F9 breaks, H24 moves from O10 to O11, H25 moves from O11 to F9 and H27 moves from O12 to O10.", "unstable_mode_per_cm": "221i", "that_mode_mostly_changes": ["F9–H25", "O11–H25", "Si2–F9"], "free_energy_at_25_C_kJ_per_mol": {"ωB97M-V": 29.6, "PBE0-D3(BJ)": 37.5, "r²SCAN-D4": 19.6, "LC-ωPBE-D3(BJ)": 39.5, "ωB97M-V in C-PCM": 24.4}, "energy_without_thermal_terms_by_ωB97M-V_kJ_per_mol": -45.9, "centre": "Si2", "centre's_charge": 1.73, "centre's_neighbours": [{"atoms": "Si2–Ge5", "group": "Ge(Si)(Si)(Si), which leaves", "length_ang": 2.451, "bond_order": 0.75, "charge": -0.35}, {"atoms": "Si2–F1", "group": "F", "length_ang": 1.708, "bond_order": 0.5, "charge": -0.64, "hydrogen_bonds_accepted": 0, "angle_from_the_leaving_atom": 90}, {"atoms": "Si2–F3", "group": "F", "length_ang": 1.699, "bond_order": 0.5, "charge": -0.64, "hydrogen_bonds_accepted": 0, "angle_from_the_leaving_atom": 89}, {"atoms": "Si2–F4", "group": "F", "length_ang": 1.68, "bond_order": 0.53, "charge": -0.64, "hydrogen_bonds_accepted": 0, "angle_from_the_leaving_atom": 96}, {"atoms": "Si2–F9", "group": "F", "length_ang": 2.183, "bond_order": 0.21, "charge": -0.56, "hydrogen_bonds_accepted": 1, "angle_from_the_leaving_atom": 82}, {"atoms": "Si2–O12", "group": "OH", "length_ang": 1.725, "bond_order": 0.63, "charge": -0.88, "hydrogen_bonds_accepted": 1, "angle_from_the_leaving_atom": 167}], "other_changing_bonds": [{"atoms": "F9–H25", "length_ang": 1.151, "bond_order": 0.4}, {"atoms": "O11–H24", "length_ang": 1.02, "bond_order": 0.67}, {"atoms": "O11–H25", "length_ang": 1.198, "bond_order": 0.43}]}, {"from": "the reactants' complex", "to": "an adduct", "point": "held point 2", "what": "No lower saddle was found for this part, in which Si2–O12 forms. In its place this is the structure relaxed with Si2–O12 held apart, from which DFT falls to the bonded side when it's let go.", "force_left_on_that_bond_eV_per_ang": 0.06, "free_energy_at_25_C_kJ_per_mol": {"ωB97M-V": 37.5, "PBE0-D3(BJ)": 42.9, "r²SCAN-D4": 37.1, "LC-ωPBE-D3(BJ)": 42.6, "ωB97M-V in C-PCM": 40.5}, "energy_without_thermal_terms_by_ωB97M-V_kJ_per_mol": -27.0, "centre": "Si2", "centre's_charge": 1.72, "centre's_neighbours": [{"atoms": "Si2–Ge5", "group": "Ge(Si)(Si)(Si), which leaves", "length_ang": 2.363, "bond_order": 0.93, "charge": -0.36}, {"atoms": "Si2–F1", "group": "F", "length_ang": 1.611, "bond_order": 0.64, "charge": -0.58, "hydrogen_bonds_accepted": 0, "angle_from_the_leaving_atom": 113}, {"atoms": "Si2–F3", "group": "F", "length_ang": 1.607, "bond_order": 0.64, "charge": -0.57, "hydrogen_bonds_accepted": 0, "angle_from_the_leaving_atom": 115}, {"atoms": "Si2–F4", "group": "F", "length_ang": 1.61, "bond_order": 0.64, "charge": -0.56, "hydrogen_bonds_accepted": 0, "angle_from_the_leaving_atom": 117}, {"atoms": "Si2–O12", "group": "OH₂", "length_ang": 3.368, "bond_order": 0, "charge": -0.83, "hydrogen_bonds_accepted": 0, "angle_from_the_leaving_atom": 68}], "other_imaginary_modes_counted_as_real_per_cm": ["14i"]}, {"from": "intermediate 1", "to": "an adduct", "point": "saddle 7", "what": "Between the two ends of its descents, Si2–O11 forms and Si2–F9 breaks.", "unstable_mode_per_cm": "27i", "that_mode_mostly_changes": ["Si2–O11", "Si2–F9"], "free_energy_at_25_C_kJ_per_mol": {"ωB97M-V": 35.3, "PBE0-D3(BJ)": 42.3, "r²SCAN-D4": 35.4, "LC-ωPBE-D3(BJ)": 40.7, "ωB97M-V in C-PCM": 42.5}, "energy_without_thermal_terms_by_ωB97M-V_kJ_per_mol": -32.3, "centre": "Si2", "centre's_charge": 1.72, "centre's_neighbours": [{"atoms": "Si2–Ge5", "group": "Ge(Si)(Si)(Si), which leaves", "length_ang": 2.368, "bond_order": 0.93, "charge": -0.36}, {"atoms": "Si2–F1", "group": "F", "length_ang": 1.606, "bond_order": 0.65, "charge": -0.57, "hydrogen_bonds_accepted": 0, "angle_from_the_leaving_atom": 116}, {"atoms": "Si2–F3", "group": "F", "length_ang": 1.612, "bond_order": 0.64, "charge": -0.58, "hydrogen_bonds_accepted": 0, "angle_from_the_leaving_atom": 112}, {"atoms": "Si2–F4", "group": "F", "length_ang": 1.607, "bond_order": 0.65, "charge": -0.57, "hydrogen_bonds_accepted": 0, "angle_from_the_leaving_atom": 115}, {"atoms": "Si2–F9", "group": "F", "length_ang": 4.169, "bond_order": 0, "charge": -0.67, "hydrogen_bonds_accepted": 3, "angle_from_the_leaving_atom": 51}, {"atoms": "Si2–O11", "group": "OH₂", "length_ang": 3.527, "bond_order": 0, "charge": -0.86, "hydrogen_bonds_accepted": 0, "angle_from_the_leaving_atom": 86}]}, {"from": "intermediate 2", "to": "an adduct", "point": "saddle 8", "what": "Between the two ends of its descents, Si2–F9 breaks.", "unstable_mode_per_cm": "84i", "that_mode_mostly_changes": ["Si2–F9"], "free_energy_at_25_C_kJ_per_mol": {"ωB97M-V": 51.3, "PBE0-D3(BJ)": 60.2, "r²SCAN-D4": 46.4, "LC-ωPBE-D3(BJ)": 58.2, "ωB97M-V in C-PCM": 51.3}, "energy_without_thermal_terms_by_ωB97M-V_kJ_per_mol": -31.0, "centre": "Si2", "centre's_charge": 1.69, "centre's_neighbours": [{"atoms": "Si2–Ge5", "group": "Ge(Si)(Si)(Si), which leaves", "length_ang": 2.396, "bond_order": 0.87, "charge": -0.33}, {"atoms": "Si2–F1", "group": "F", "length_ang": 1.638, "bond_order": 0.58, "charge": -0.61, "hydrogen_bonds_accepted": 0, "angle_from_the_leaving_atom": 108}, {"atoms": "Si2–F3", "group": "F", "length_ang": 1.683, "bond_order": 0.53, "charge": -0.61, "hydrogen_bonds_accepted": 0, "angle_from_the_leaving_atom": 93}, {"atoms": "Si2–F4", "group": "F", "length_ang": 1.637, "bond_order": 0.6, "charge": -0.59, "hydrogen_bonds_accepted": 0, "angle_from_the_leaving_atom": 149}, {"atoms": "Si2–F9", "group": "F", "length_ang": 2.754, "bond_order": 0.08, "charge": -0.7, "hydrogen_bonds_accepted": 2, "angle_from_the_leaving_atom": 76}, {"atoms": "Si2–O12", "group": "OH₂", "length_ang": 1.979, "bond_order": 0.37, "charge": -0.71, "hydrogen_bonds_accepted": 0, "angle_from_the_leaving_atom": 88}]}], "net_reaction": {"about": "That bond's reaction with the neutral reagent, between separate molecules in the continuum with no explicit water, each at 1 mol/L but for water, which is pure. Against eight measured equilibria, ωB97M-V's net reactions are 28 kJ/mol (109%) too favourable for the four in which HF replaces a borate's OH, and 6 (47%) off on average for the rest. Against the NBS tables (Wagman et al., J. Phys. Chem. Ref. Data 11, Suppl. 2, 1982), ωB97M-V in SMD hydrates a lone HF 14 kJ/mol (43%) too weakly, and a water 4 kJ/mol (16%) too strongly, which by itself makes the side with HF too high.", "smiles": "F + F[Si](F)(F)[Ge]([SiH3])([SiH3])[SiH3] >> F[Si](F)(F)F + [SiH3][GeH]([SiH3])[SiH3]", "free_energy_at_25_C_kJ_per_mol": {"ωB97M-V": -104.4, "PBE0-D3(BJ)": -90.8, "r²SCAN-D4": -109.5, "LC-ωPBE-D3(BJ)": -92.3, "CCSD(T)": -109.4, "ωB97M-V in C-PCM": -107.3}, "energy_without_thermal_terms_by_ωB97M-V_kJ_per_mol": -90.8}, "other_saddles_or_held_points": {"about": "These are the structures' own B3LYP-D4 energies, with no thermal terms, above the separate reactants. None is on the paths above.", "list": [{"between": ["intermediate 5", "an adduct"], "is_a_saddle": true, "energy_kJ_per_mol": -25.0, "changing_bonds_ang": ["Si–F 2.17", "F–H 1.16", "O–H 1.19"]}, {"between": ["intermediate 4", "an adduct"], "is_a_saddle": true, "energy_kJ_per_mol": -24.7, "changing_bonds_ang": ["Si–Ge 3.24"]}]}, "starts_in_the_search": 8422, "doubts": ["Some of these results are doubtful; see the notes after them."], "series": ["SiF₃ bound to a larger piece of Si or SiGe, in which what changes is the group that leaves", "SiF₃–Ge(SiH₃)₃ with each etchant"], "structures_ang": {"the separate cluster": ["F 2.058 0.476 2.458", "Si 2.004 -0.116 0.966", "F 2.585 -1.608 1.106", "F 3.147 0.687 0.173", "Ge -0.124 0.006 -0.054", "Si -0.904 2.239 0.319", "Si -1.477 -1.647 1.029", "Si 0.245 -0.470 -2.372", "H -2.232 2.390 -0.324", "H 0.051 3.207 -0.275", "H -1.024 2.487 1.777", "H -1.563 -1.350 2.480", "H -2.834 -1.613 0.431", "H -0.876 -2.989 0.828", "H -1.061 -0.440 -3.075", "H 0.857 -1.814 -2.514", "H 1.148 0.554 -2.952"], "held point 1": ["F 3.457 -1.585 0.348", "Si 1.886 -1.293 0.567", "F 1.203 -2.727 0.324", "F 1.767 -1.054 2.151", "Ge 1.096 0.460 -0.805", "Si 0.284 2.190 0.630", "Si 3.005 1.169 -2.066", "Si -0.613 -0.448 -2.207", "F -1.288 -0.536 0.866", "O -3.534 0.728 0.497", "O -1.239 -0.351 3.464", "O -2.126 -2.988 0.628", "H 1.117 3.407 0.433", "H 0.369 1.796 2.056", "H -1.116 2.524 0.274", "H 3.537 0.045 -2.880", "H 4.078 1.654 -1.159", "H 2.612 2.275 -2.977", "H -0.881 -1.869 -1.885", "H -0.159 -0.372 -3.622", "H -1.853 0.352 -2.073", "H -3.291 1.634 0.257", "H -2.662 0.262 0.621", "H -0.744 0.457 3.660", "H -1.230 -0.411 2.470", "H -1.785 -2.054 0.697", "H -1.889 -3.265 -0.269"], "intermediate 1": ["F 0.709 1.820 -2.005", "Si -0.393 0.588 -1.986", "F -1.425 1.585 -1.014", "F -1.485 0.699 -3.207", "Ge -0.448 -1.168 -0.362", "Si 1.751 -1.779 0.351", "Si -1.785 -0.672 1.552", "Si -1.359 -3.096 -1.445", "F 0.636 -0.341 -2.972", "O 1.510 2.028 2.090", "O 3.003 1.907 -0.255", "O -0.734 3.222 1.062", "H 2.717 -1.706 -0.776", "H 1.754 -3.172 0.875", "H 2.225 -0.884 1.439", "H -1.924 -1.872 2.421", "H -1.170 0.409 2.365", "H -3.149 -0.238 1.149", "H -0.489 -3.524 -2.574", "H -1.477 -4.234 -0.495", "H -2.713 -2.809 -1.990", "H -1.019 2.645 0.323", "H 0.669 2.437 1.767", "H 2.503 1.936 0.594", "H 2.307 1.879 -0.932", "H -1.477 3.216 1.684", "H 1.266 1.124 2.340"], "saddle 1": ["F -1.288 -1.232 -0.091", "Si -1.195 0.090 1.020", "F -2.800 0.452 0.891", "F -0.856 1.300 2.159", "Ge -0.078 1.375 -0.693", "Si -1.729 2.684 -1.829", "Si 0.958 0.019 -2.363", "Si 1.523 2.930 0.153", "F -1.211 -1.023 2.245", "O 1.290 -3.407 1.939", "O 1.405 -0.676 1.476", "O -0.991 -3.872 0.479", "H -2.766 1.812 -2.448", "H -1.142 3.518 -2.914", "H -2.421 3.603 -0.884", "H 1.714 0.837 -3.351", "H 1.919 -0.940 -1.750", "H -0.053 -0.771 -3.116", "H 0.871 3.945 1.025", "H 2.208 3.661 -0.949", "H 2.575 2.250 0.957", "H 0.456 -3.655 1.469", "H 1.108 -3.569 2.877", "H 1.379 -1.649 1.641", "H 2.056 -0.566 0.768", "H -1.189 -2.931 0.284", "H -1.743 -4.183 1.005"], "intermediate 2": ["F -0.563 1.665 2.476", "Si 0.148 0.162 2.122", "F 0.646 -1.430 1.713", "F 1.711 0.652 2.532", "Ge 0.480 0.910 -0.224", "Si 1.279 -0.682 -1.824", "Si -1.406 1.898 -1.319", "Si 2.134 2.639 -0.324", "F -0.155 -0.355 3.699", "O -0.084 -3.642 0.317", "O -2.169 -2.003 -0.295", "O -1.667 -0.448 1.722", "H 1.815 -0.036 -3.058", "H 2.381 -1.518 -1.267", "H 0.208 -1.619 -2.267", "H -1.989 3.010 -0.513", "H -2.499 0.906 -1.534", "H -1.075 2.465 -2.658", "H 3.490 2.123 0.020", "H 1.837 3.738 0.639", "H 2.251 3.272 -1.670", "H 0.303 -2.901 0.830", "H 0.559 -3.826 -0.385", "H -1.443 -2.672 -0.218", "H -2.022 -1.562 -1.146", "H -1.850 -1.017 0.899", "H -2.320 0.270 1.731"], "saddle 2": ["F 1.440 -1.289 2.884", "Si 1.174 0.325 2.786", "F 1.860 1.021 4.080", "F 2.498 0.477 1.793", "Ge -0.440 -1.137 -0.235", "Si -1.269 -3.153 -1.301", "Si 1.651 -1.250 -1.454", "Si -1.466 0.293 -1.900", "F -0.321 0.119 3.481", "O -2.090 1.878 1.678", "O 1.442 2.452 -0.348", "O 0.443 1.584 1.826", "H -0.605 -4.388 -0.773", "H -2.727 -3.373 -1.033", "H -1.144 -3.272 -2.791", "H 1.605 -1.638 -2.902", "H 2.398 0.053 -1.464", "H 2.623 -2.211 -0.840", "H -2.951 0.388 -1.728", "H -1.279 -0.052 -3.348", "H -0.999 1.716 -1.802", "H -2.449 1.017 1.405", "H -2.317 2.483 0.953", "H 0.688 2.600 -0.945", "H 1.936 1.723 -0.765", "H 0.878 1.927 0.955", "H -0.578 1.706 1.787"], "intermediate 3": ["F 2.919 -0.286 2.545", "Si 1.988 1.018 2.823", "F 2.410 1.954 4.085", "F 2.919 1.940 1.785", "Ge -1.397 -0.952 -0.763", "Si -2.000 -3.015 -1.865", "Si 0.974 -1.433 -0.723", "Si -1.237 0.323 -2.805", "F 0.966 0.116 3.789", "O -1.728 0.657 2.135", "O 0.634 2.833 -0.239", "O 0.630 1.412 1.863", "H -1.898 -4.195 -0.949", "H -3.423 -3.017 -2.332", "H -1.200 -3.396 -3.072", "H 1.540 -2.140 -1.917", "H 1.803 -0.196 -0.584", "H 1.359 -2.288 0.443", "H -2.569 0.653 -3.404", "H -0.440 -0.257 -3.933", "H -0.602 1.663 -2.562", "H -1.841 0.113 1.305", "H -1.856 0.031 2.868", "H 0.198 2.376 -0.981", "H 1.529 3.031 -0.560", "H 0.680 1.985 1.004", "H -0.356 1.070 2.043"], "saddle 3": ["F -2.125 -0.986 3.199", "Si -0.669 -0.224 3.551", "F -0.658 -0.907 5.034", "F -1.393 1.234 3.419", "Ge -0.455 -0.248 -1.715", "Si -1.526 0.630 -3.688", "Si 1.803 0.018 -2.514", "Si -0.466 1.827 -0.479", "F 0.801 0.527 3.874", "O -1.012 -2.443 0.592", "O 0.020 -1.013 2.234", "O 2.483 -0.644 1.421", "H -2.973 0.930 -3.456", "H -1.508 -0.346 -4.822", "H -0.951 1.892 -4.252", "H 2.185 1.355 -3.070", "H 2.802 -0.230 -1.422", "H 2.166 -0.967 -3.580", "H -1.789 2.089 0.168", "H -0.165 3.072 -1.256", "H 0.522 1.823 0.643", "H -0.935 -1.876 -0.254", "H -1.966 -2.554 0.760", "H -0.550 -1.761 1.430", "H 0.973 -0.830 1.964", "H 2.508 -0.539 0.454", "H 2.875 0.175 1.765"], "intermediate 4": ["F -0.911 2.965 -0.941", "Si -2.345 2.321 -0.297", "F -3.772 1.685 0.338", "F -3.092 3.744 -0.582", "Ge 0.941 -1.323 0.611", "Si -1.302 -2.206 0.644", "Si 2.061 -3.450 0.738", "Si 1.098 -1.097 -1.786", "F -2.383 1.228 -1.507", "O 1.787 2.878 -0.567", "O 0.981 1.733 1.571", "O -1.539 2.044 1.145", "H -2.329 -1.153 0.379", "H -1.608 -3.306 -0.325", "H -1.660 -2.766 1.986", "H 3.529 -3.332 0.470", "H 1.960 -4.062 2.100", "H 1.577 -4.511 -0.202", "H 0.327 0.080 -2.292", "H 0.634 -2.254 -2.616", "H 2.508 -0.850 -2.226", "H 2.250 2.268 -1.163", "H 0.876 2.947 -0.922", "H 1.096 0.722 1.415", "H 1.416 2.183 0.749", "H -0.022 1.890 1.444", "H -2.076 1.624 1.835"], "saddle 4": ["F 1.638 -1.840 1.502", "Si 2.624 -1.982 0.208", "F 3.692 -0.866 0.888", "F 1.556 -3.131 -0.455", "Ge -0.923 1.255 -0.023", "Si 0.824 2.243 1.298", "Si -2.219 0.173 1.686", "Si -2.281 3.179 -0.495", "F 3.779 -3.135 0.275", "O 0.008 -0.683 -2.261", "O 2.418 -1.042 -1.156", "O -1.035 -2.932 -1.297", "H 1.608 1.217 2.045", "H 0.340 3.220 2.320", "H 1.806 2.985 0.453", "H -2.627 1.057 2.819", "H -1.474 -0.967 2.298", "H -3.483 -0.403 1.138", "H -3.552 2.806 -1.184", "H -1.583 4.138 -1.402", "H -2.678 3.964 0.712", "H -0.395 0.131 -1.420", "H -0.478 -1.526 -2.013", "H 2.905 -0.204 -1.141", "H 0.945 -0.840 -1.947", "H -1.254 -3.641 -1.921", "H -0.160 -3.174 -0.928"], "the products' complex": ["F 2.248 1.111 -2.924", "Si 0.567 1.150 -2.771", "F 0.465 1.908 -4.223", "F -1.158 1.131 -2.728", "Ge 0.301 -1.059 0.930", "Si 1.114 0.771 2.236", "Si -0.764 -2.638 2.375", "Si 2.106 -2.115 -0.226", "F 0.534 -0.490 -2.809", "O -1.520 2.790 0.102", "O -3.135 0.769 -0.896", "O 0.683 1.997 -1.367", "H 1.769 0.252 3.466", "H 2.107 1.579 1.485", "H -0.006 1.660 2.647", "H -1.887 -2.006 3.118", "H -1.303 -3.789 1.604", "H 0.217 -3.156 3.365", "H 2.968 -1.119 -0.909", "H 1.604 -3.093 -1.226", "H 2.941 -2.850 0.762", "H -0.739 -0.546 -0.083", "H -2.183 2.088 -0.095", "H -2.452 0.750 -1.599", "H -1.341 2.709 1.051", "H -2.988 -0.046 -0.392", "H -0.146 2.242 -0.892"], "saddle 5": ["F 0.247 0.576 3.060", "Si 1.007 1.728 2.155", "F 1.941 2.392 3.302", "F 1.547 2.584 0.846", "Ge -0.862 0.379 -0.572", "Si -2.659 -0.802 -1.681", "Si 0.855 -0.844 -1.752", "Si -0.882 2.232 -2.116", "F -0.347 2.664 2.205", "O 1.640 -1.957 1.989", "O 2.033 0.409 1.580", "O -1.008 -2.047 1.859", "H -2.794 -2.207 -1.177", "H -2.589 -0.938 -3.172", "H -3.997 -0.179 -1.424", "H 2.222 -0.298 -1.464", "H 0.923 -2.275 -1.317", "H 0.781 -0.903 -3.248", "H -1.962 3.221 -1.802", "H -1.083 1.897 -3.563", "H 0.387 3.023 -2.079", "H 0.647 -2.092 1.928", "H 2.027 -2.479 1.267", "H 2.566 0.554 0.780", "H 1.859 -0.681 1.764", "H -1.374 -2.738 1.285", "H -1.125 -1.216 1.347"], "intermediate 5": ["F -1.556 -0.496 1.143", "Si -1.517 0.690 -0.143", "F -3.134 0.445 -0.349", "F -1.529 1.838 -1.407", "Ge 0.117 -0.635 -1.289", "Si 2.268 0.063 -0.516", "Si 0.064 -0.278 -3.648", "Si -0.103 -2.963 -0.810", "F -0.591 4.244 0.517", "O 0.313 -1.150 3.009", "O -0.484 1.437 3.525", "O -1.100 1.897 0.945", "H 3.368 -0.642 -1.227", "H 2.418 -0.210 0.939", "H 2.448 1.525 -0.728", "H 0.975 -1.215 -4.361", "H -1.308 -0.486 -4.185", "H 0.484 1.108 -3.985", "H 0.246 -3.251 0.606", "H 0.791 -3.782 -1.675", "H -1.500 -3.420 -1.042", "H -0.305 -1.057 2.254", "H 1.193 -1.181 2.604", "H -0.079 0.538 3.486", "H -0.911 1.671 1.896", "H 0.238 2.032 3.780", "H -0.807 3.279 0.664"], "saddle 6": ["F -0.199 0.323 -2.426", "Si 0.808 0.458 -1.054", "F 1.580 0.747 0.432", "F 2.111 -0.336 -1.755", "Ge -0.220 -1.547 -0.090", "Si -1.443 -1.155 1.924", "Si -1.761 -2.642 -1.552", "Si 1.389 -3.226 0.472", "F -0.934 1.413 -0.149", "O 1.644 3.933 0.316", "O -0.418 2.971 1.531", "O 1.247 2.060 -1.523", "H -2.750 -0.491 1.657", "H -1.749 -2.409 2.673", "H -0.686 -0.274 2.857", "H -2.901 -1.748 -1.904", "H -1.109 -3.039 -2.833", "H -2.354 -3.883 -0.972", "H 2.109 -3.722 -0.736", "H 2.427 -2.697 1.404", "H 0.788 -4.420 1.133", "H -1.139 3.614 1.630", "H 1.527 4.807 -0.086", "H 0.380 3.470 1.137", "H -0.708 2.172 0.687", "H 0.813 2.345 -2.339", "H 1.545 3.274 -0.433"], "held point 2": ["F 0.662 0.893 -2.998", "Si 0.210 0.758 -1.458", "F -1.390 0.631 -1.542", "F 0.461 2.236 -0.871", "Ge 1.292 -1.026 -0.348", "Si 2.921 -0.064 1.120", "Si 2.307 -2.320 -2.087", "Si -0.392 -2.255 0.828", "F -2.814 1.643 1.537", "O -4.104 0.148 -0.138", "O -2.079 3.731 0.164", "O -0.383 0.802 1.857", "H 4.278 -0.232 0.540", "H 2.861 -0.765 2.426", "H 2.656 1.381 1.321", "H 3.303 -1.501 -2.824", "H 2.991 -3.493 -1.485", "H 1.272 -2.799 -3.039", "H -0.061 -2.296 2.272", "H -0.408 -3.647 0.306", "H -1.731 -1.657 0.622", "H -3.455 -0.028 -0.835", "H -3.607 0.722 0.512", "H -1.225 3.472 -0.213", "H -2.368 2.934 0.689", "H 0.129 1.622 1.900", "H -1.327 1.109 1.744"], "saddle 7": ["F 1.697 -1.254 -2.466", "Si 0.292 -1.845 -1.961", "F 0.476 -3.437 -2.141", "F -0.769 -1.462 -3.106", "Ge -0.353 -1.278 0.245", "Si -2.256 0.160 0.131", "Si 1.562 -0.401 1.375", "Si -0.986 -3.400 1.165", "F 0.405 1.869 -0.070", "O 2.720 3.073 -0.119", "O 0.201 1.615 -2.637", "O -0.612 3.470 1.700", "H -3.473 -0.696 0.118", "H -2.263 0.996 -1.090", "H -2.301 1.010 1.345", "H 2.177 -1.542 2.113", "H 2.580 0.120 0.438", "H 1.161 0.613 2.375", "H 0.181 -4.318 1.201", "H -2.061 -4.019 0.347", "H -1.488 -3.205 2.549", "H 1.851 2.587 -0.094", "H 3.388 2.379 -0.022", "H -0.720 1.396 -2.832", "H 0.237 1.707 -1.644", "H -0.252 2.834 1.021", "H -1.395 3.029 2.057"], "saddle 8": ["F -0.105 1.856 -2.451", "Si -0.691 0.641 -1.520", "F -0.216 -0.616 -2.534", "F -2.241 0.527 -2.034", "Ge 0.965 0.092 0.122", "Si 0.550 -1.849 1.435", "Si 2.974 -0.311 -1.120", "Si 1.417 1.930 1.581", "F -1.958 -1.164 0.129", "O -2.484 0.751 1.637", "O -1.903 -2.931 -1.763", "O -1.382 2.022 -0.282", "H 1.828 -2.184 2.134", "H 0.195 -3.032 0.616", "H -0.460 -1.624 2.497", "H 2.893 -1.595 -1.867", "H 3.224 0.776 -2.105", "H 4.154 -0.385 -0.215", "H 0.293 2.166 2.524", "H 1.648 3.180 0.809", "H 2.639 1.662 2.389", "H -1.908 0.721 2.415", "H -1.842 1.614 0.546", "H -1.955 -2.284 -1.006", "H -1.300 -2.488 -2.380", "H -2.308 -0.110 1.125", "H -2.027 2.634 -0.679"]}, "notes_on_the_results": {"doubts": ["For saddle 7: the surface is so flat that the vibrations don't confirm it as a saddle.", "The highest point of the climb is held point 1, and no saddle, so the barrier is only a rough one."]}, "run_times": ["search by a learned potential (OrbMol-v2) plus a model of solvation (27 atoms): 553 s on 32 vCPUs (Intel Xeon).", "convergence of saddles, with the descents to their ends, by B3LYP-D4 in C-PCM water, in PySCF, 13 runs (27 atoms): 459 to 1,450 s each on 16 vCPUs (AMD EPYC, Intel Xeon).", "relaxation of the lowest candidates by B3LYP-D4 in C-PCM water, in PySCF, 7 runs (27 atoms): 259 to 967 s each on 16 vCPUs (AMD EPYC, Intel Xeon).", "vibrations by B3LYP-D4 in C-PCM water, in PySCF, 17 runs (27 atoms): 553 to 1,171 s each on 32 vCPUs (AMD EPYC, Intel Xeon).", "def2-TZVPD single points in PySCF, in four functionals in SMD water, and in ωB97M-V also in C-PCM and a vacuum, 19 runs (27 atoms): 452 to 787 s each on 8 vCPUs (AMD EPYC, Intel Xeon).", "search by a learned potential (OrbMol-v2) plus a model of solvation, 4 runs (10 to 17 atoms): 23 to 170 s each on 16 vCPUs (AMD EPYC, Intel Xeon).", "relaxation of the lowest candidates by B3LYP-D4 in C-PCM water, in PySCF (17 atoms): 310 s on 8 vCPUs (AMD EPYC).", "vibrations by B3LYP-D4 in C-PCM water, in PySCF, 2 runs (14 to 17 atoms): 105 to 290 s each on 16 vCPUs (AMD EPYC).", "relaxation of the lowest candidates by B3LYP-D4 in C-PCM water, in PySCF, 4 runs (2 to 14 atoms): 12 to 149 s each on 4 vCPUs (AMD EPYC, Intel Xeon).", "vibrations by B3LYP-D4 in C-PCM water, in PySCF, 3 runs (2 to 10 atoms): 7 to 75 s each on 4 vCPUs (AMD EPYC, Intel Xeon).", "search by a learned potential (OrbMol-v2) plus a model of solvation, 2 runs (2 to 5 atoms): 11 to 22 s each on 4 vCPUs (AMD EPYC, Intel Xeon).", "def2-TZVPD single points in PySCF, in four functionals in SMD water, and in ωB97M-V also in C-PCM and a vacuum, 5 runs (2 to 17 atoms): 11 to 271 s each on 4 vCPUs (AMD EPYC, Intel Xeon)."]}